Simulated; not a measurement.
{"formula": "Y2Au2Sn", "space_group": "P4_2/mnm", "property": "optical response and colour of a metal", "method": {"name": "r²SCAN", "program": "dft", "known_error": "In our tests on 21 metals, its reflectance near 633 nm missed the measured one by 4 percentage points in the median, but by 19 to 28 in copper, TiN and AuAl₂, and in an earlier test by 38 in VN."}, "notes": ["The spectrum is that of independent particles, without local fields or spin–orbit coupling. The free electrons' damping isn't calculated, but taken as 0.1 eV. The transitions between bands are smeared by 0.1 eV, and their lifetimes, which would smooth peaks and dips, are left out.", "A reflectance is a flat surface's at normal incidence, and the colour is that of its mirror reflection in daylight. They and ε are means over polarisations. The film is free-standing and has that mean ε, and the sunlight is AM1.5G. The sphere is far smaller than the wavelength, and a value for a range is a mean over photon energy.", "r²SCAN puts the filled d bands of Au too high, so any transitions from them begin too low, in a true metal by some tenths of an eV.", "The lowest plasmon is taken as the first energy at which ε₁ rises through zero with an ε₂ under 2, or under 5 if that zero is sharp. The strongest peak of energy loss can lie far higher. Over 8 eV ε₁ often grazes zero, so the plasmon can be many eV wide, and another zero could have counted. Its energy hasn't been tested against measurement."], "caution": "The crystal's structure or ground state is in some doubt; see the notes after the results.", "structure": {"cell": {"a": 7.863, "c": 7.554}, "sites": [["Y", "4f", 0.1611, 0.1611, 0], ["Y", "4g", 0.3192, 0.6808, 0], ["Au", "8j", 0.3729, 0.3729, 0.2285], ["Sn", "4d", 0, 0.5, 0.25]], "relaxed_in": "r²SCAN", "starting_structure": "a calculated one from the Materials Project"}, "values": {"unscreened_plasma_energy_of_free_electrons_eV": 3.38, "least_unscreened_plasma_energy_over_polarisations_eV": 2.78, "polarisation_of_plasmon_and_onset": "along c", "lowest_plasmon_eV": 13.5, "interband_onset_eV": null, "reflectance_percent": {"450 nm": 57, "550 nm": 60, "633 nm": 61, "650 nm": 60}, "permittivity_at_633_nm": {"ε1": -0.74, "ε2": 24}, "interband_ε2": {"0.5 eV": 56, "0.75 eV": 51, "1 eV": 40, "1.25 eV": 33, "1.5 eV": 26, "2 eV": 24, "3 eV": 13, "5 eV": 5.6}, "plasmonic_quality_−ε1/ε2_at_633_nm": 0.03, "colour_CIELAB": {"L*": 82, "a*": 1, "b*": 3, "C*": 3}, "sunlight_absorbed_by_an_opaque_piece_percent": 38, "daylight_through_a_10_nm_film_percent": 21, "width_of_hyperbolic_range_eV": 0.0, "absorption_of_a_small_sphere_in_water_um2_per_um3": {"400 to 700 nm": 17, "700 to 1350 nm": 4.1}, "mean_interband_ε2_from_800_to_2500_nm": 40}, "ground_state": {"method": "r²SCAN", "program": "dft", "energy_above_hull_meV_per_atom": 40, "magnetic_order": "none"}, "notes_on_the_results": {"notes": ["The free electrons' plasma energy is 3.38 eV (2.8 across c and 4.3 along c). The plasmon is given for light polarised along c, where the crystal conducts best. That polarisation's ε₁ first rises through zero at 5.87 eV, but with an ε₂ of 4.1 that is too damped to count as a plasmon. With such a loss a zero counts only if its width is under a fifth of its energy, and this one's width is more than that energy. The lowest zero that is sharp, or has little loss, is the plasmon at 13.50 eV.", "For light polarised along c, the ε₂ of the transitions between bands is already over 1 at 0.3 eV, the lowest energy that is looked at, so no onset is given. A clear window, in which it stays under 1 just above the plasmon, is looked for only where the plasmon lies under 5 eV.", "At 633 nm, by axis, ε is 4.0 + 30i across c and −10 + 13i along c. Depending on the polarisation, it reflects 58% across c and 66% along c, a contrast of 8 points.", "The absorption of a small sphere of it in water has no strong, clear peak between 0.5 and 5 eV, but rises to 87 μm² per μm³ by 5 eV. The sphere's plasmon needs ε₁ near −3.5 and a small ε₂.", "From 0.41 eV to 2.07 eV, ε₁ is negative for one polarisation and positive for another, and that is the widest of several such stretches. But to count as hyperbolic it has to be larger in size than ε₂ in both, and no such range is 0.05 eV wide. Within that stretch it comes nearest at 0.68 eV, where ε is 26 + 42i across c and −52 + 70i along c.", "The remaining notes are on the crystal's structure and ground state.", "Learned potentials relaxed some other structures of this formula and put them higher, and DFT didn't calculate them, so one may still be lower."]}, "run_times": {"this_property": ["r²SCAN single point with independent-particle optics (20 atoms, 128 k-points, 170 empty bands): 32 min on 16 vCPUs (AMD EPYC)."]}}